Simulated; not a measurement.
{"formula": "Ta2MnRu", "space_group": "P4/mmm", "property": "relaxed structure and formation energy", "method": {"name": "r²SCAN", "program": "our DFT code", "known_error": "On alloys and other crystals with few anions or none in our tests, it missed measured formation enthalpies by 0.05 eV per atom and volumes by 1.5% on average. Its competing phases and elements may have used any of our builds. Put on one zero, their energies agreed within 0.13 meV per atom in nine of ten, but about one magnetic run in fifty ended in another state."}, "notes": ["A learned potential took the relaxation's first steps, and DFT finished it. No distortion of lower symmetry was looked for, except any that an order of spins or orbitals brings, so the crystal may be unstable against one.", "The values with spin–orbit coupling rest on a further run, with no atom moved. All the others leave it out. In our tests on six compounds, our DFT code and VASP differed by 0.01 eV per atom on average in the coupling's effect on the formation energy.", "The hull is built from a list of measured and predicted phases of these elements, in the same method. Most of those were relaxed by a learned potential and then loosely by DFT, which in a few left the potential's cell as it was.", "In our tests the cohesive energies of 22 transition metals missed by 0.4 eV per atom on average, and a compound carries its elements' errors in proportion.", "The states at the Fermi level are averaged over about 0.1 eV.", "The formation energy is relative to bcc Ta, antiferromagnetic δ-Mn (lower in r²SCAN than its usual form) and hcp Ru."], "structure": {"cell": {"a": 3.086, "c": 6.25}, "sites": [["Ta", "2g", 0, 0, 0.2372], ["Mn", "1c", 0.5, 0.5, 0], ["Ru", "1d", 0.5, 0.5, 0.5]], "relaxed_in": "r²SCAN", "before_relaxation": {"source": "a calculated one from the Alexandria database", "space_group": "P4/mmm", "cell": {"a": 3.093, "c": 6.345}, "sites": [["Ta", "2g", 0, 0, 0.2369], ["Mn", "1c", 0.5, 0.5, 0], ["Ru", "1d", 0.5, 0.5, 0.5]]}}, "values": {"formation_energy_eV_per_atom": -0.264, "energy_above_hull_meV_per_atom": 24, "cohesive_energy_eV_per_atom": 6.62, "band_gap_eV": 0.0, "states_at_fermi_level_per_eV_per_atom": 0.46, "unenhanced_sommerfeld_coefficient_mJ_per_K2_per_mol_of_atoms": 1.1, "density_g_per_cm3": 14.45, "volume_Å3_per_atom": 14.88, "magnetic_order": "none", "formation_energy_with_spin_orbit_eV_per_atom": -0.276, "band_gap_with_spin_orbit_eV": 0.0, "states_at_fermi_level_with_spin_orbit_per_eV_per_atom": 0.46, "dimensions_of_bonding": 3, "is_polar": false, "nearest_neighbours_Å": {"Ta–Mn": 2.64, "Ta–Ru": 2.73}, "neighbours": {"Ta": "4 Mn at 2.64 Å, 4 Ru at 2.73 Å and 6 Ta (1 at 2.97, 4 at 3.09 and 1 at 3.28 Å)", "Mn": "8 Ta at 2.64 Å, 4 Mn at 3.09 Å and 2 Ru at 3.13 Å", "Ru": "8 Ta at 2.73 Å, 4 Ru at 3.09 Å and 2 Mn at 3.13 Å"}, "lowest_mixture_of_other_formulas": [{"formula": "Ta6Mn5Ru", "space_group": "Immm", "share_of_atoms": 0.474, "formation_energy_eV_per_atom": -0.184, "structure_is_from": "Alexandria"}, {"formula": "Ta2MnRu3", "space_group": "P4/mmm", "share_of_atoms": 0.316, "formation_energy_eV_per_atom": -0.429, "structure_is_from": "Alexandria"}, {"formula": "Ta3Ru", "space_group": "P4/mmm", "share_of_atoms": 0.21, "formation_energy_eV_per_atom": -0.313, "structure_is_from": "Alexandria"}], "energy_above_that_mixture_meV_per_atom": 24}, "notes_on_the_results": {"notes": ["Another structure of this formula, one built by analogy with a form of Ta₂CrRu, in space group Fm-3m, lies 39 meV per atom above the crystal.", "No lower state came from starting with parallel or opposed spins. The first, coarse run had moments, which died in the relaxation."]}, "run_times": {"relaxation_and_ground_state": ["The learned potential PET-OMat, first guess at the structure, which DFT may not use (4 atoms): 12 s on 4 vCPUs (AMD EPYC).", "Our DFT code, r²SCAN single point, 13 runs: from 5 s (4 atoms, 512 k-points, light settings) to 27 s (8 atoms, 256 k-points, spin-polarised, light settings) on 4 vCPUs (AMD EPYC), summing to 2.8 min.", "Our DFT code, r²SCAN single point (16 atoms, 128 k-points, spin-polarised, light settings): 18 s on 16 vCPUs (AMD EPYC).", "Our DFT code, r²SCAN relaxation, 4 runs (4 atoms, spin-polarised): from 13 s (576 k-points, 4 steps) to 24 s (512 k-points, 8 steps) on 4 vCPUs (AMD EPYC), summing to 74 s.", "Our DFT code, r²SCAN relaxation, 3 runs: from 11 s (4 atoms, 3,388 k-points, 5 steps) to 33 s (8 atoms, 256 k-points, spin-polarised, 8 steps) on 16 vCPUs (AMD EPYC), summing to 66 s.", "Our DFT code, r²SCAN single point, 2 runs (4 atoms, spin-polarised, light settings): 13 s (486 k-points) and 13 s (512 k-points) on 4 vCPUs (AMD EPYC).", "Our DFT code, r²SCAN single point with band energies (4 atoms, 810 k-points, bands at 325 k-points): 8 s on 4 vCPUs (AMD EPYC).", "Our DFT code, r²SCAN single point with density of states (4 atoms, 2,744 k-points): 14 s on 4 vCPUs (AMD EPYC).", "Our DFT code, r²SCAN+SOC single point with density of states (4 atoms, 2,744 k-points): 20 s on 16 vCPUs (AMD EPYC).", "Together these used 48 vCPU-minutes."]}}